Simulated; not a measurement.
{"formula": "KTlSiTe2Se", "space_group": "C2/m", "property": "Bader charges", "method": {"name": "r²SCAN+rVV10, with Bader's analysis of the density", "program": "our DFT code", "known_error": "In our tests on over 100 crystals, our DFT code's and VASP's mean charges of an element differed by 0.01 e in the median, and by about 0.3 e at most, in perchlorates, where our DFT code's match a calculation with all the electrons."}, "notes": ["Sites are numbered by element in the order of the structure's list, and are given only where an element's atoms differ by 0.05 e or more.", "A Bader charge is not an oxidation state: in a salt it's usually smaller, and in an alloy it also counts how the atoms share the space.", "Our own script averages the atoms' charges, and gives any maximum of the density on a bond between two like atoms of a non-metal or metalloid to those atoms.", "The values leave out spin–orbit coupling.", "The remaining notes are on the crystal's structure and ground state.", "The gap in r²SCAN+rVV10 is typically 20 to 30% too narrow, by our tests."], "values": {"mean_charges_e": {"K": 0.83, "Tl": 0.5, "Si": 1.3, "Te": -0.73, "Se": -1.18}, "charges_of_unlike_sites_e": {"Te1": -0.66, "Te2": -0.8}, "mean_basin_volumes_Å3": {"K": 23.5, "Tl": 33.2, "Si": 13.5, "Te": 46.3, "Se": 40.5}}, "structure": {"cell": {"a": 13.53, "b": 7.279, "c": 9.693, "beta": 121.59}, "sites": [["K", "4i", 0.176, 0, 0.8098], ["Tl", "4i", 0.384, 0, 0.6061], ["Si", "4i", 0.1189, 0, 0.1954], ["Te", "4g", 0, 0.2585, 0], ["Te", "4i", 0.318, 0, 0.2409], ["Se", "4i", 0.112, 0, 0.4201]], "relaxed_in": "r²SCAN+rVV10", "starting_structure": "a calculated one from the Open Quantum Materials Database"}, "ground_state": {"method": "r²SCAN+rVV10", "program": "our DFT code", "energy_above_hull_meV_per_atom": 40, "magnetic_order": "none"}, "run_times": {"this_property": ["Our DFT code, r²SCAN+rVV10 single point with Bader charges (12 atoms, 100 k-points): 11 s on 16 vCPUs (Intel Xeon)."]}}